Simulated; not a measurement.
{"material": "amorphous SiO₂/largely crystalline HfO₂ with an oxide layer of 75% Nb and 25% Dy", "family": "dipole layers between amorphous silica and largely crystalline hafnia", "design": {"dopant": "Dy", "codopant": "Nb", "share": 75}, "added_cations_1e14_per_cm2": {"Dy": 1.81, "Nb": 5.44}, "method": "Learned potentials made this structure. NEP89 quenched the two films, and PET-MAD relaxed them, and then, with every mass set to 25 u, melted the middle of the stack at 5000 K, held it at 3200 K for 4.5 ps, cooled it to 1400 K in 9 ps and then to 100 K, and relaxed it. r²SCAN in our DFT code at 500 eV (PAW, Γ point, dipole correction) then relaxed it for up to 12 steps, towards 0.12 eV/Å. Atoms tagged 0 stayed where the potentials put them, and those tagged 2 moved as one body. The undoped stacks' and crystalline oxides' values were calculated beforehand in our DFT code, with the same PAW files. A threshold shift is the vacuum step of a blank, which is the same stack with a layer of HfO₂, less this stack's. The learned potential is poor for open 4f shells, so it melted Y in place of Dy, and only the DFT relaxation tells the two apart. There Dy is trivalent, with its 4f electrons held in the core, so their levels are left out of the gap.", "check_against_measurements": "This method missed its check: for six elements, differences between mean shifts were 0.32 V off, where 0.25 was allowed and predicting no change gives 0.44. That supports a large change's direction, and not its size. The other quantities are unchecked. Measured with Dy alone, in other stacks: about −0.25 V from a 1 nm cap, of which an unknown share reached the interface (Van Elshocht et al., Journal of Vacuum Science and Technology B 27, 209, 2009). No measured shift was compared for Nb.", "limits": "There is no silicon channel, gate metal or fixed charge, and the layer was put at the interface by hand. The potentials have no explicit long-range electrostatics. PET-MAD's energies favour large dipoles more than r²SCAN's do, so it probably exaggerates differences between layers. The slab's free faces can set its gap. The melt's height is fixed by an assumed volume for each oxide, which the added thickness mostly repeats.", "note": "This is one small glass. Its step scatters from glass to glass by 0.6 to 1.2 V, depending on the layer, so only the mean of many is a prediction. A state's shares are as our DFT code divides it among the atoms, and another division would give other shares.", "caution": "Some of these results are doubtful; see the notes after them.", "zero_of_the_shifts": "The blank only adds HfO₂ to HfO₂, which should shift nothing, yet its vacuum step lies 0.26 ± 0.05 V from that of the stack with no layer, for an unknown cause. So the zero of these shifts is unsure by about that much, and those from the blank were mostly more negative than the measured ones. This layer's mean shift is negative from the blank and positive from the stack with no layer, so the calculation doesn't show which way it moves a threshold.", "threshold_shift_of_all_cells_V": {"mean": -0.151, "standard_error": 0.07, "cells": 128, "mean_from_the_stack_with_no_layer": 0.113}, "r2SCAN": {"vacuum_step_hafnia_less_silica_eV": -0.794, "slab_gap_eV": 2.902, "highest_filled_state_shares": {"Si": 0.0, "O": 0.95, "Hf": 0.04, "Dy": 0.0, "Nb": 0.01}, "lowest_empty_state_shares": {"Si": 0.0, "O": 0.33, "Hf": 0.04, "Dy": 0.01, "Nb": 0.62}, "threshold_shift_V": -0.599, "largest_force_left_eV_per_angstrom": 0.283, "dopants": {"Dy": {"effective_coordination_number": 4.9, "oxygen_bond_angstrom": 2.242, "share_of_its_oxygens_on_Si": 0.56, "share_of_its_oxygens_on_Hf": 0.33}, "Nb": {"effective_coordination_number": 4.67, "oxygen_bond_angstrom": 1.929, "share_of_its_oxygens_on_Si": 0.04, "share_of_its_oxygens_on_Hf": 0.76}}, "Si_O_Si_bridges": 45, "oxygens_on_one_Si": 6, "O_O_bonds": 0}, "structure_from_the_learned_potentials": {"cell_angstrom": [10.5, 10.5, 30.0], "elements": "Si O O O O O O O O O Si Si O Si O O O O O Si O O Si Si Si O O Si O O O O O Si Si Si Si O O O Si O Si O O Si O Si O O O O O O O Si Si O O Si O Si Si O O Si O O O O O Si Hf Hf O Hf Hf O O O Hf O Hf O O O O O O O O O O O Hf Hf O O O O O O O O O O O Hf O O O Hf O Hf Hf O Hf O O Hf O Hf Hf O O Hf O O Hf O O Hf Hf O Hf O O O Hf O Hf O O Hf O O O Dy O O O Nb O Dy Nb Nb O Nb O O O O O O O Nb O Nb O O", "tags": "01001000000011111010000110011010001111010101011010101011001001100001111011121212221222222221112211222112122112121211121212221112211121211112122111111111111111111111111111", "positions_angstrom": [[1.001, 0.464, 6.469], [0.794, 9.229, 10.254], [0.733, 9.462, 5.842], [10.414, 1.648, 6.128], [2.539, 9.595, 12.296], [9.079, 9.995, 8.806], [3.467, 5.588, 7.681], [7.79, 6.24, 5.481], [2.524, 7.428, 5.856], [0.857, 7.606, 7.794], [3.625, 1.691, 6.933], [9.263, 5.832, 6.064], [9.43, 2.256, 12.788], [4.163, 9.75, 12.11], [6.158, 2.603, 12.779], [6.112, 1.727, 15.602], [7.13, 6.633, 11.859], [1.061, 4.887, 8.031], [10.287, 9.751, 12.704], [0.24, 6.236, 8.424], [2.949, 3.075, 7.42], [9.174, 3.035, 8.161], [0.988, 7.881, 6.192], [6.501, 5.673, 10.67], [2.268, 3.814, 11.277], [4.939, 6.402, 5.533], [7.831, 2.153, 6.103], [9.104, 9.35, 13.759], [0.158, 6.273, 10.051], [4.55, 7.909, 7.613], [5.205, 2.179, 10.256], [6.599, 3.22, 8.161], [0.977, 0.293, 8.075], [2.572, 4.368, 8.294], [9.879, 2.319, 11.258], [0.069, 10.385, 9.36], [0.62, 6.121, 11.616], [7.394, 9.044, 10.656], [10.41, 6.859, 5.471], [5.188, 8.471, 12.201], [3.802, 6.824, 6.648], [8.451, 2.646, 10.48], [9.294, 2.764, 6.537], [7.618, 4.882, 9.804], [5.089, 1.95, 6.265], [6.779, 8.222, 11.911], [2.882, 3.983, 9.792], [7.906, 3.385, 9.138], [8.566, 0.184, 14.557], [3.947, 0.714, 8.166], [4.518, 0.085, 13.49], [9.305, 6.053, 7.688], [10.409, 1.016, 10.472], [6.349, 5.993, 7.643], [0.765, 3.207, 11.179], [5.103, 3.064, 11.644], [7.565, 9.588, 9.137], [6.233, 4.165, 5.706], [1.034, 7.554, 12.234], [6.339, 5.727, 6.036], [6.504, 0.295, 8.911], [5.009, 0.777, 9.449], [1.033, 9.101, 11.857], [2.498, 0.951, 6.021], [7.126, 8.416, 8.118], [6.422, 2.822, 6.574], [9.533, 4.225, 5.812], [10.018, 5.585, 12.657], [5.697, 6.87, 9.866], [3.487, 3.061, 12.073], [4.42, 10.306, 10.617], [5.906, 7.376, 8.348], [1.744, 2.759, 20.352], [8.564, 2.862, 20.327], [10.354, 1.767, 20.039], [8.72, 7.046, 24.1], [5.386, 7.806, 20.506], [1.716, 8.3, 22.516], [0.241, 9.782, 17.489], [1.72, 0.326, 22.71], [3.469, 9.712, 22.999], [5.219, 8.3, 22.518], [3.418, 5.556, 19.119], [10.472, 5.896, 24.523], [3.469, 3.089, 24.471], [8.719, 5.574, 22.714], [10.469, 8.336, 24.472], [5.217, 3.05, 22.514], [6.965, 3.088, 24.47], [6.968, 8.338, 24.475], [3.47, 0.649, 24.524], [6.746, 6.678, 16.643], [2.342, 9.101, 18.694], [3.451, 7.066, 17.078], [3.469, 4.461, 22.999], [10.469, 9.711, 23.002], [3.361, 9.542, 20.907], [5.211, 6.543, 18.85], [10.47, 3.088, 24.468], [6.968, 0.649, 24.529], [1.72, 3.051, 22.514], [6.912, 9.492, 20.803], [10.437, 4.129, 20.87], [3.47, 5.898, 24.526], [0.031, 9.346, 20.866], [8.718, 8.3, 22.518], [5.221, 0.325, 22.71], [5.272, 7.91, 17.262], [4.612, 3.828, 18.625], [5.218, 5.575, 22.711], [4.653, 8.958, 15.551], [6.969, 9.711, 23.004], [8.828, 4.062, 18.69], [1.721, 7.046, 24.098], [5.261, 2.89, 20.353], [5.269, 1.379, 18.501], [1.655, 7.967, 17.06], [8.718, 0.324, 22.715], [7.137, 6.913, 20.621], [5.22, 1.796, 24.098], [0.966, 4.203, 14.749], [8.719, 1.796, 24.099], [5.218, 7.046, 24.1], [6.967, 5.899, 24.524], [3.485, 4.258, 20.829], [3.549, 0.152, 19.197], [5.172, 9.193, 18.955], [10.47, 0.649, 24.525], [1.72, 1.798, 24.097], [1.679, 4.165, 18.886], [1.864, 1.277, 18.809], [1.686, 8.168, 20.424], [6.968, 4.462, 22.999], [1.55, 6.696, 18.809], [10.47, 4.462, 22.998], [0.716, 6.53, 16.144], [3.588, 0.686, 16.683], [6.587, 3.848, 17.017], [8.766, 8.015, 20.496], [1.722, 5.576, 22.708], [10.483, 5.348, 19.232], [3.465, 8.339, 24.469], [8.718, 3.05, 22.516], [10.119, 6.047, 14.618], [1.937, 9.125, 15.374], [6.983, 1.562, 20.254], [9.078, 6.446, 18.132], [6.443, 10.12, 15.04], [3.572, 1.694, 20.568], [7.549, 8.936, 13.179], [6.916, 4.045, 20.859], [1.762, 2.842, 15.591], [3.52, 3.353, 16.207], [7.835, 2.476, 14.084], [7.14, 10.38, 18.936], [7.883, 5.314, 17.2], [10.378, 6.801, 20.609], [3.243, 10.342, 15.094], [9.489, 7.968, 14.506], [6.667, 9.692, 17.129], [3.437, 6.931, 20.61], [8.713, 4.906, 15.535], [2.147, 1.435, 14.459], [0.377, 2.155, 16.715], [5.446, 4.62, 11.27], [5.122, 2.63, 17.015], [8.468, 9.132, 18.875], [10.491, 0.923, 18.144], [2.018, 5.312, 11.809], [8.548, 1.148, 18.3]]}, "structure_after_r2SCAN": {"cell_angstrom": [10.5, 10.5, 30.0], "elements": "Si O O O O O O O O O Si Si O Si O O O O O Si O O Si Si Si O O Si O O O O O Si Si Si Si O O O Si O Si O O Si O Si O O O O O O O Si Si O O Si O Si Si O O Si O O O O O Si Hf Hf O Hf Hf O O O Hf O Hf O O O O O O O O O O O Hf Hf O O O O O O O O O O O Hf O O O Hf O Hf Hf O Hf O O Hf O Hf Hf O O Hf O O Hf O O Hf Hf O Hf O O O Hf O Hf O O Hf O O O Dy O O O Nb O Dy Nb Nb O Nb O O O O O O O Nb O Nb O O", "tags": "01001000000011111010000110011010001111010101011010101011001001100001111011121212221222222221112211222112122112121211121212221112211121211112122111111111111111111111111111", "positions_angstrom": [[1.001, 0.464, 6.469], [0.751, 9.209, 10.247], [0.733, 9.462, 5.842], [10.414, 1.648, 6.128], [2.462, 9.502, 12.272], [9.079, 9.995, 8.806], [3.467, 5.588, 7.681], [7.79, 6.24, 5.481], [2.524, 7.428, 5.856], [0.857, 7.606, 7.794], [3.625, 1.691, 6.933], [9.263, 5.832, 6.064], [9.343, 2.216, 12.802], [4.082, 9.698, 11.954], [6.139, 2.595, 12.778], [5.803, 1.553, 15.361], [7.066, 6.561, 11.851], [1.061, 4.887, 8.031], [10.174, 9.685, 12.685], [0.24, 6.236, 8.424], [2.949, 3.075, 7.42], [9.174, 3.035, 8.161], [0.988, 7.881, 6.192], [6.467, 5.618, 10.641], [2.228, 3.791, 11.285], [4.939, 6.402, 5.533], [7.831, 2.153, 6.103], [9.009, 9.255, 13.766], [0.152, 6.291, 10.024], [4.55, 7.909, 7.613], [5.144, 2.065, 10.313], [6.599, 3.22, 8.161], [0.977, 0.293, 8.075], [2.572, 4.368, 8.294], [9.83, 2.296, 11.288], [0.061, 10.391, 9.362], [0.565, 6.078, 11.579], [7.378, 9.007, 10.638], [10.41, 6.859, 5.471], [5.158, 8.473, 12.173], [3.802, 6.824, 6.648], [8.421, 2.623, 10.471], [9.294, 2.764, 6.537], [7.625, 4.884, 9.785], [5.089, 1.95, 6.265], [6.732, 8.149, 11.847], [2.84, 3.975, 9.799], [7.906, 3.385, 9.138], [8.387, 0.07, 14.522], [3.947, 0.714, 8.166], [4.369, 0.214, 13.186], [9.305, 6.053, 7.688], [10.389, 1.011, 10.479], [6.349, 5.993, 7.643], [0.724, 3.183, 11.209], [5.067, 3.014, 11.659], [7.565, 9.588, 9.137], [6.233, 4.165, 5.706], [0.936, 7.497, 12.234], [6.339, 5.727, 6.036], [6.504, 0.295, 8.911], [4.992, 0.721, 9.43], [0.918, 9.034, 11.849], [2.498, 0.951, 6.021], [7.126, 8.416, 8.118], [6.422, 2.822, 6.574], [9.533, 4.225, 5.812], [9.846, 5.522, 12.452], [5.686, 6.856, 9.861], [3.451, 3.055, 12.079], [4.327, 10.128, 10.434], [5.906, 7.376, 8.348], [1.196, 2.421, 19.806], [8.078, 2.548, 19.713], [9.832, 1.417, 19.543], [8.183, 6.678, 23.539], [4.772, 7.533, 19.931], [1.18, 7.933, 21.954], [-0.323, 9.516, 16.93], [1.183, -0.042, 22.149], [2.932, 9.345, 22.438], [4.682, 7.933, 21.956], [2.893, 5.176, 18.718], [9.935, 5.529, 23.962], [2.932, 2.722, 23.909], [8.182, 5.206, 22.153], [9.932, 7.968, 23.911], [4.681, 2.682, 21.953], [6.428, 2.721, 23.908], [6.432, 7.971, 23.914], [2.934, 0.282, 23.963], [6.251, 6.464, 16.1], [1.781, 8.806, 18.139], [2.899, 7.04, 16.234], [2.932, 4.093, 22.438], [9.932, 9.343, 22.441], [2.874, 9.173, 20.331], [4.522, 6.309, 18.208], [9.933, 2.72, 23.907], [6.431, 0.281, 23.967], [1.183, 2.683, 21.953], [6.296, 9.182, 20.238], [9.933, 3.819, 20.263], [2.933, 5.531, 23.965], [-0.487, 8.973, 20.305], [8.181, 7.933, 21.956], [4.684, -0.043, 22.149], [4.721, 7.686, 16.661], [4.15, 3.503, 18.187], [4.681, 5.207, 22.15], [4.245, 8.911, 15.008], [6.432, 9.344, 22.443], [8.408, 3.787, 18.088], [1.184, 6.678, 23.536], [4.786, 2.484, 19.871], [4.794, 1.074, 18.063], [1.107, 7.757, 16.526], [8.181, -0.043, 22.154], [6.509, 6.634, 20.049], [4.683, 1.428, 23.536], [0.567, 4.077, 14.44], [8.182, 1.429, 23.538], [4.682, 6.678, 23.539], [6.431, 5.532, 23.963], [2.921, 3.87, 20.318], [2.999, -0.142, 18.646], [4.609, 8.929, 18.358], [9.933, 0.281, 23.963], [1.183, 1.43, 23.536], [1.202, 3.814, 18.302], [1.297, 0.962, 18.255], [1.169, 7.827, 19.897], [6.431, 4.094, 22.438], [1.189, 6.382, 18.342], [9.933, 4.094, 22.437], [0.075, 6.076, 16.146], [3.129, 0.6, 16.25], [6.077, 3.685, 16.641], [8.237, 7.599, 19.874], [1.185, 5.208, 22.146], [10.022, 5.077, 18.615], [2.928, 7.972, 23.908], [8.181, 2.682, 21.954], [9.709, 5.784, 14.423], [1.517, 9.068, 14.951], [6.491, 1.215, 19.812], [8.391, 6.259, 17.893], [6.142, 10.026, 14.622], [3.017, 1.344, 20.03], [7.502, 8.8, 13.128], [6.403, 3.704, 20.271], [1.309, 2.646, 15.225], [3.075, 3.184, 15.778], [7.766, 2.406, 14.175], [6.602, 10.087, 18.482], [7.302, 5.103, 16.786], [9.9, 6.457, 20.05], [2.857, 10.226, 14.628], [9.424, 7.842, 14.46], [6.221, 9.401, 16.649], [2.937, 6.549, 20.195], [8.206, 4.616, 15.122], [1.744, 1.343, 14.013], [-0.183, 1.918, 16.205], [5.411, 4.546, 11.184], [4.607, 2.366, 16.604], [8.039, 8.972, 18.424], [9.914, 0.638, 17.615], [1.96, 5.288, 11.821], [7.992, 0.995, 17.847]]}, "notes_on_the_results": {"known_limit": "Where our DFT code holds a lanthanide's 4f shell in the core, it uses pslibrary's PAW files with an added f projector. That projector was set by agreement with VASP, so a repeat in VASP isn't wholly independent. "}, "run_times": ["melt and quench of 2 cells with the learned potential PET-MAD, 64 runs (170 atoms): 2,602 to 6,623 s each on 4 vCPUs (AMD EPYC, Intel Xeon).", "r²SCAN relaxation in our DFT code, 128 runs (170 atoms): 112 to 731 s each on 16 vCPUs (AMD EPYC, Intel Xeon).", "HSE06 single point in our DFT code, 4 runs (170 atoms): 587 to 910 s each on 16 vCPUs (AMD EPYC, Intel Xeon)."]}